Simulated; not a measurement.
{"formula": "KTb2CuS4", "space_group": "Cmcm", "property": "lattice thermal conductivity", "of": {"temperature_K": 300}, "method": {"name": "the phonons' Boltzmann equation with three-phonon, four-phonon and isotope scattering, and wave-like tunnelling between branches, on forces from r²SCAN", "program": "Our DFT code, phono3py 4.13 and FourPhonon 1.3, with our own scripts for the force constants", "known_error": "In our test of r²SCAN near 300 K on 44 crystals that are bonded in three dimensions, it lay typically 13% above single crystals' measured values and 50% above polycrystals', and one in ten was off by a factor of 2."}, "notes": ["The conductivity is a mean over directions, for the perfect lattice as it is at 0 K, whether or not that survives to this temperature.", "The force constants were fitted to the forces in 86 randomly displaced supercells, with Born charges found by perturbation theory in our DFT code with r²SCAN.", "The strongest bonds set the cubic forces' share, which says little of a loosely held atom.", "The carriers' medians are weighted by the heat that each mode carries, and that of the free path needn't be the product of the other two. These medians follow whichever modes still carry the heat, so more scattering can raise them.", "The carriers' speed along a direction is only its part that way, and the figures that name no direction are of the mean.", "Branches are counted from the lowest at each wavevector.", "The phonons' mesh has 650 wavevectors, and a listed mode's share of the heat is that of all its equivalent wavevectors together. The modes nearest Γ also stand for the longer waves that the mesh misses, so their shares, and those of the lowest frequencies, depend on the mesh.", "Tunnelling between branches is in the conductivity, and is left out of the shares of the heat and of the medians.", "The 4f levels of Tb, which scatter phonons and hold heat in a real crystal, are left out.", "An element's sites are numbered in the order in which the structure lists them.", "Wavevectors q are in the reciprocal axes of the conventional cell.", "Our tests of these vibrations against measurement had no crystal with a partly filled 4f shell in the core.", "The remaining notes are on the crystal's structure and ground state.", "Tb is calculated as trivalent, with its 4f electrons held in the core, so their moment and levels are left out. Its PAW file is pslibrary's, regenerated with an added f projector that was set by agreement with VASP.", "r²SCAN puts Cu's and Ag's filled d levels too high, so such a compound's gap is typically 0.6 to 1.1 eV too narrow, and can close."], "values": {"conductivity_W_per_m_K": 3.1, "conductivity_by_axis_W_per_m_K": {"a": 4.6, "b": 2.1, "c": 2.5}, "isotopically_pure_conductivity_W_per_m_K": 3.1, "conductivity_in_100_nm_grains_W_per_m_K": 2.1, "conductivity_by_axis_within_one_100_nm_grain_W_per_m_K": {"a": 3.4, "b": 1.2, "c": 1.6}, "frequency_below_which_heat_is_carried_in_100_nm_grains_cm-1": {"50%": 55, "90%": 105}, "percent_of_heat_by_the_lowest_three_branches_in_100_nm_grains": 52, "lattice_thermal_diffusivity_mm2_per_s": 1.8, "isochoric_heat_capacity_MJ_per_m3_K": 1.69, "heat_carriers": {"median_free_path_nm": 34, "median_speed_km_per_s": 2.2, "median_lifetime_ps": 16, "percent_of_heat_capacity_that_carries_half_the_heat": 0.98}, "heat_carriers_along_the_best_direction": {"median_speed_km_per_s": 1.6, "median_lifetime_ps": 14, "percent_of_heat_capacity_that_carries_half_the_heat": 1.3}, "heat_carriers_along_the_worst_direction": {"median_speed_km_per_s": 1.7, "median_lifetime_ps": 24, "percent_of_heat_capacity_that_carries_half_the_heat": 0.23}, "frequency_below_which_heat_is_carried_cm-1": {"50%": 46, "90%": 92}, "percent_of_heat_by_frequency_cm-1": {"0 to 20": 8, "20 to 40": 33, "40 to 60": 24, "60 to 80": 18, "80 to 100": 8, "100 to 120": 2, "120 to 140": 1, "over 140": 4}, "percent_of_heat_by_branch": {"1": 23, "2": 21, "3": 19, "4": 9, "5": 8, "6": 2, "7 to 48": 18}, "modes_that_carry_the_most_heat": [{"branch": 3, "at": "q = (0, 1/5, 0)", "equivalent_wavevectors": 2, "frequency_cm-1": 20, "speed_km_per_s": 4.0, "lifetime_ps": 98, "percent_of_heat": 3.1}, {"branch": 3, "at": "q = (0, 0, 1/5)", "equivalent_wavevectors": 2, "frequency_cm-1": 23, "speed_km_per_s": 4.4, "lifetime_ps": 80, "percent_of_heat": 2.9}, {"branch": 3, "at": "q = (1/13, 0, 0)", "equivalent_wavevectors": 2, "frequency_cm-1": 32, "speed_km_per_s": 4.8, "lifetime_ps": 32, "percent_of_heat": 2.0}, {"branch": 2, "at": "q = (1/13, 0, 1/5)", "equivalent_wavevectors": 4, "frequency_cm-1": 23, "speed_km_per_s": 2.8, "lifetime_ps": 60, "percent_of_heat": 2.0}, {"branch": 3, "at": "q = (0, 1/5, 1/5)", "equivalent_wavevectors": 4, "frequency_cm-1": 29, "speed_km_per_s": 3.9, "lifetime_ps": 37, "percent_of_heat": 2.0}, {"branch": 2, "at": "q = (1/13, 1/5, 1/5)", "equivalent_wavevectors": 8, "frequency_cm-1": 26, "speed_km_per_s": 2.7, "lifetime_ps": 37, "percent_of_heat": 1.9}, {"branch": 2, "at": "q = (1/13, 1/5, 0)", "equivalent_wavevectors": 4, "frequency_cm-1": 21, "speed_km_per_s": 2.5, "lifetime_ps": 62, "percent_of_heat": 1.7}, {"branch": 1, "at": "q = (0, 1/5, 1/5)", "equivalent_wavevectors": 4, "frequency_cm-1": 16, "speed_km_per_s": 2.3, "lifetime_ps": 78, "percent_of_heat": 1.4}], "heat_capacity_weighted_anharmonic_linewidth_percent_of_frequency": 2.1, "cubic_forces_at_classical_thermal_displacements_percent_of_harmonic": 20, "four_phonon_percent_of_heat_carrying_phonons_scattering": 14, "tunnelling_percent_of_conductivity": 5}, "structure": {"cell": {"a": 3.96, "b": 13.501, "c": 13.713}, "sites": [["K", "4c", 0, 0.1085, 0.25], ["Tb", "8f", 0, 0.3655, 0.0628], ["Cu", "4c", 0, 0.8369, 0.25], ["S", "4a", 0, 0, 0], ["S", "4c", 0, 0.4303, 0.25], ["S", "8f", 0, 0.2632, 0.6121]], "relaxed_in": "r²SCAN", "starting_structure": "a measured one from the Crystallography Open Database"}, "ground_state": {"method": "r²SCAN", "program": "our DFT code", "energy_above_hull_meV_per_atom": 0, "magnetic_order_without_4f_moments": "none"}, "notes_on_the_results": {"notes": ["The conductivity would be 18% higher without four-phonon scattering, and 1% lower in the relaxation-time approximation.", "Our own correction for the longest sound waves, which phono3py's mesh samples poorly, gives 11% of the conductivity.", "The grains' walls are taken to scatter every phonon. The conductivity in grains includes 0.14 W/(m K) of tunnelling, which was calculated again with the walls' scattering added to the modes' widths. The values by axis within one grain include tunnelling.", "Tunnelling isn't calculated again for the mean values without four-phonon scattering and with one isotope of each element, but is held at 0.14 W/(m K).", "By the fitted force constants, the lowest optical mode at Γ is 37 cm⁻¹, moving the atoms mostly along b, with 66% of its kinetic energy on Tb and 24% on S (12% on S1 and 11% on S3); and the lowest mode of the waves that double the cell, at q = (0, 0, 1/2), is 25 cm⁻¹, moving the atoms mostly along b, with 63% of its kinetic energy on Tb and 23% on S (11% on S3). Under 40 cm⁻¹ the fit can be off by tens of cm⁻¹, and can hide a weak instability. A mode can be low because its atoms are heavy, so these shares needn't show which atom is held most loosely.", "A separate calculation of its harmonic spectrum, by frozen waves, found no imaginary mode at its own wavevectors."]}, "run_times": {"this_property": ["Drawing of randomly displaced supercells: 2 s on 4 vCPUs (AMD EPYC).", "Our DFT code, r²SCAN single point, 90 runs: from 14 s (48 atoms, 2×2×2 k-mesh) to 69 s (80 atoms, 16 k-points) on 16 vCPUs, summing to 43 min.", "Our DFT code, r²SCAN DFPT permittivity and Born charges with their ground state (16 atoms, 80 k-points, 320-point k-mesh for the field's response in a reduced basis): 4.8 min on 16 vCPUs (AMD EPYC).", "phono3py and FourPhonon, phonon Boltzmann transport with three-phonon scattering and randomly sampled four-phonon processes, after a fit of force constants to given forces (16 atoms, 650 three-phonon q-points): 4.6 min on 16 vCPUs (AMD EPYC).", "Together these used 14 vCPU-hours."]}}